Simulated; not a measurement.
{"formula": "Sr3Rh7Si2", "space_group": "R-3m", "property": "relaxed structure and formation energy", "method": {"name": "r²SCAN", "program": "dft", "known_error": "On alloys and other crystals with few anions or none in our tests, it missed measured formation enthalpies by 0.05 eV per atom and volumes by 1.5% on average. Its competing phases and elements may have used any of our builds. Put on one zero, their energies agreed within 0.13 meV per atom in nine of ten, but about one magnetic run in fifty ended in another state."}, "notes": ["A learned potential took the relaxation's first steps, and DFT finished it. No distortion of lower symmetry was looked for, except any that an order of spins or orbitals brings, so the crystal may be unstable against one.", "The hull is built from a list of measured and predicted phases of these elements, in the same method. Most of those were relaxed by a learned potential and then loosely by DFT, which in a few left the potential's cell as it was.", "In our tests the cohesive energies of 22 transition metals missed by 0.4 eV per atom on average, and a compound carries its elements' errors in proportion.", "The states at the Fermi level are averaged over about 0.1 eV.", "A label such as Sr1 counts that element's sites, in the structure's order.", "The formation energy is relative to fcc Sr (ferromagnetic in r²SCAN, unlike the real metal; the moments lower that metal by about 8 meV per Sr atom), fcc Rh and diamond Si.", "Our list of phases has no other structure of this formula, so none was compared."], "values": {"formation_energy_eV_per_atom": -0.629, "energy_above_hull_meV_per_atom": 0, "cohesive_energy_eV_per_atom": 5.03, "band_gap_eV": 0.0, "states_at_fermi_level_per_eV_per_atom": 0.61, "unenhanced_sommerfeld_coefficient_mJ_per_K2_per_mol_of_atoms": 1.44, "density_g_per_cm3": 7.99, "volume_Å3_per_atom": 17.99, "magnetic_order": "none", "dimensions_of_bonding": 3, "is_polar": false, "nearest_neighbours_Å": {"Rh–Si": 2.37, "Rh–Rh": 2.74, "Sr–Rh": 3.24, "Sr–Si": 3.24}, "neighbours": {"Sr1": "6 Si at 3.24 Å, 12 Rh at 3.30 Å and 2 Sr at 3.36 Å", "Sr2": "12 Rh (6 at 3.24, 3 at 3.28 and 3 at 3.29 Å) and 4 Sr (1 at 3.36 and 3 at 3.46 Å)", "Rh1": "6 Rh at 2.74 Å and 6 Sr at 3.29 Å [icosahedron]", "Rh2": "2 Si at 2.37 and 2.38 Å (86° apart), 5 Rh (1 at 2.74, 2 at 2.75 and 2 at 2.86 Å) and 5 Sr (2 at 3.24, 1 at 3.28 and 2 at 3.30 Å)", "Si": "6 Rh (3 at 2.37 and 3 at 2.38 Å), 3 Sr at 3.24 Å and 3 Si at 3.24 Å"}, "lowest_mixture_of_other_formulas": [{"formula": "SrRh2", "space_group": "Fd-3m", "share_of_atoms": 0.5, "formation_energy_eV_per_atom": -0.278, "structure_is_from": "the Materials Project"}, {"formula": "SrRh3Si2", "space_group": "Imma", "share_of_atoms": 0.5, "formation_energy_eV_per_atom": -0.954, "structure_is_from": "our own calculations"}], "energy_above_that_mixture_meV_per_atom": -13}, "structure": {"cell": {"a": 5.603, "c": 23.82}, "sites": [["Sr", "3a", 0, 0, 0], ["Sr", "6c", 0, 0, 0.1411], ["Rh", "3b", 0, 0, 0.5], ["Rh", "18h", 0.1634, 0.8366, 0.4063], ["Si", "6c", 0, 0, 0.3324]], "relaxed_in": "r²SCAN", "before_relaxation": {"source": "a guess, made by putting other elements into another crystal's structure, and relaxing or resizing it with learned potentials", "space_group": "R-3m", "cell": {"a": 5.632, "c": 23.605}, "sites": [["Sr", "3a", 0, 0, 0], ["Sr", "6c", 0, 0, 0.1419], ["Rh", "3b", 0, 0, 0.5], ["Rh", "18h", 0.1634, 0.8366, 0.4061], ["Si", "6c", 0, 0, 0.3325]]}}, "notes_on_the_results": {"notes": ["The relaxed crystal is itself among the listed phases, one built by analogy with a form of Sr₃Rh₇Zn₂.", "No lower state came from starting with parallel or opposed spins."]}, "run_times": {"relaxation_and_ground_state": ["The learned potential PET-MAD, first guess at the structure, which DFT may not use (12 atoms): 10 s on 4 vCPUs (Intel Xeon).", "r²SCAN single point, 7 runs (12 atoms): from 9 s (49 k-points, spin-polarised) to 18 s (196 k-points, spin-polarised, light settings) on 4 vCPUs (AMD EPYC), summing to 98 s.", "r²SCAN single point, 3 runs (24 atoms, spin-polarised, light settings): from 16 s (98 k-points) to 28 s (100 k-points) on 16 vCPUs (AMD EPYC), summing to 71 s.", "r²SCAN relaxation, 2 runs (12 atoms): 10 s (196 k-points, 5 steps) and 11 s (500 k-points, 3 steps) on 16 vCPUs (AMD EPYC).", "r²SCAN single point with band energies (12 atoms, 196 k-points, bands at 150 k-points): 14 s on 16 vCPUs (AMD EPYC).", "Together these used 35 vCPU-minutes."]}}